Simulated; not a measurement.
{"formula": "VNiPt2", "space_group": "Pmmn", "property": "relaxed structure and formation energy", "method": {"name": "r²SCAN", "program": "dft", "known_error": "On alloys and other crystals with few anions or none in our tests, it missed measured formation enthalpies by 0.05 eV per atom and volumes by 1.5% on average. Its competing phases and elements may have used any of our builds. Put on one zero, their energies agreed within 0.13 meV per atom in nine of ten, but about one magnetic run in fifty ended in another state."}, "notes": ["A learned potential took the relaxation's first steps, and DFT finished it. No distortion of lower symmetry was looked for, except any that an order of spins or orbitals brings, so the crystal may be unstable against one.", "The values with spin–orbit coupling rest on a further run, with no atom moved. All the others leave it out.", "The hull is built from a list of measured and predicted phases of these elements, in the same method. Most of those were relaxed by a learned potential and then loosely by DFT, which in a few left the potential's cell as it was.", "In our tests the cohesive energies of 22 transition metals missed by 0.4 eV per atom on average, and a compound carries its elements' errors in proportion.", "The states at the Fermi level are averaged over about 0.1 eV.", "The formation energy is relative to bcc V, ferromagnetic fcc Ni and fcc Pt.", "Our list of phases has no other structure of this formula, so none was compared."], "values": {"formation_energy_eV_per_atom": -0.498, "energy_above_hull_meV_per_atom": 0, "cohesive_energy_eV_per_atom": 5.67, "band_gap_eV": 0.0, "states_at_fermi_level_per_eV_per_atom": 0.63, "unenhanced_sommerfeld_coefficient_mJ_per_K2_per_mol_of_atoms": 1.48, "density_g_per_cm3": 15.5, "volume_Å3_per_atom": 13.39, "magnetic_order": "none", "formation_energy_with_spin_orbit_eV_per_atom": -0.492, "band_gap_with_spin_orbit_eV": 0.0, "states_at_fermi_level_with_spin_orbit_per_eV_per_atom": 0.66, "dimensions_of_bonding": 3, "is_polar": false, "nearest_neighbours_Å": {"V–Pt": 2.57, "Ni–Pt": 2.62}, "neighbours": {"V": "8 Pt (2 at 2.57, 4 at 2.65 and 2 at 2.78 Å) and 4 Ni (2 at 2.62 and 2 at 2.69 Å) [anticuboctahedron]", "Ni": "8 Pt (2 at 2.62, 4 at 2.63 and 2 at 2.74 Å) and 4 V (2 at 2.62 and 2 at 2.69 Å) [anticuboctahedron]", "Pt": "4 V (1 at 2.57, 2 at 2.65 and 1 at 2.78 Å), 4 Ni (1 at 2.62, 2 at 2.63 and 1 at 2.74 Å) and 4 Pt (1 at 2.68, 1 at 2.69 and 2 at 2.73 Å) [anticuboctahedron]"}, "shortest_distances_of_other_pairs_Å": {"V–V": 3.74, "Ni–Ni": 3.77}, "lowest_mixture_of_other_formulas": [{"formula": "VPt2", "space_group": "Immm", "share_of_atoms": 0.6, "formation_energy_eV_per_atom": -0.615, "structure_is_from": "the Materials Project"}, {"formula": "Ni3Pt", "space_group": "Pm-3m", "share_of_atoms": 0.2, "formation_energy_eV_per_atom": -0.09, "structure_is_from": "the Materials Project"}, {"formula": "VNi2Pt", "space_group": "I-4m2", "share_of_atoms": 0.2, "formation_energy_eV_per_atom": -0.38, "structure_is_from": "Alexandria"}], "energy_above_that_mixture_meV_per_atom": -35}, "structure": {"origin_choice": 2, "cell": {"a": 4.306, "b": 5.371, "c": 4.632}, "sites": [["V", "2a", 0.25, 0.25, 0.1567], ["Ni", "2b", 0.25, 0.75, 0.1663], ["Pt", "4e", 0.25, 0.0008, 0.6818]], "relaxed_in": "r²SCAN", "before_relaxation": {"source": "a calculated one from the Alexandria database", "space_group": "Pmmn", "origin_choice": 2, "cell": {"a": 4.342, "b": 5.419, "c": 4.682}, "sites": [["V", "2a", 0.25, 0.25, 0.1573], ["Ni", "2b", 0.25, 0.75, 0.1645], ["Pt", "4e", 0.25, 0.0008, 0.681]]}}, "notes_on_the_results": {"notes": ["The relaxed crystal is itself among the listed phases, one from Alexandria.", "No lower state came from starting with parallel or opposed spins."]}, "run_times": {"relaxation_and_ground_state": ["The learned potential PET-OMat, first guess at the structure, which DFT may not use (8 atoms): 7 s on 4 vCPUs (AMD EPYC).", "r²SCAN single point, 9 runs (8 atoms): from 10 s (420 k-points, light settings) to 33 s (420 k-points, spin-polarised, light settings) on 4 vCPUs (AMD EPYC), summing to 2.9 min.", "r²SCAN single point, 4 runs (16 atoms, spin-polarised, light settings): from 19 s (210 k-points) to 27 s (200 k-points) on 16 vCPUs (AMD EPYC), summing to 88 s.", "r²SCAN relaxation (8 atoms, 360 k-points, 6 steps): 12 s on 16 vCPUs (AMD EPYC).", "r²SCAN single point with band energies (8 atoms, 420 k-points, bands at 342 k-points): 10 s on 16 vCPUs (AMD EPYC).", "r²SCAN single point with density of states (8 atoms, 216 k-points, 1,728-point k-mesh for the density of states): 10 s on 16 vCPUs (AMD EPYC).", "r²SCAN+SOC single point with density of states (8 atoms, 216 k-points, 1,728-point k-mesh for the density of states): 24 s on 16 vCPUs (AMD EPYC).", "Together these used 50 vCPU-minutes."]}}